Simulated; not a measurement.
{"formula": "SrSe", "space_group": "Fm-3m", "property": "the optical frequencies, with the atoms that move in each", "method": {"name": "lattice dynamics at Γ, starting from the crystal as relaxed in r²SCAN-L", "program": "VASP 6.6.1", "run_in": "r²SCAN-L", "as_run": ["VASP calculated the vibrations at Γ from displacements in r²SCAN-L, for the relaxed crystal."], "in_general": "The harmonic frequencies at the zone centre of the primitive cell are calculated in the ground state's own method and magnetic order, for a metal or an insulator. They leave out the longitudinal shift, anharmonicity and the rest of the zone, so they can't show that a crystal is stable. Against 15 or more crystals' measurements, r²SCAN's and HSE06's highest frequency was typically 2 or 3% off, more if soft. Our DFT code gives the force constants, or VASP the forces on displaced atoms, from which our own scripts take them. The scripts impose the crystal's symmetry and the acoustic sum rule, and find the modes."}, "notes": ["VASP calculated the vibrations at Γ from displacements in r²SCAN-L, for the relaxed crystal."], "structure": {"cell": {"a": 6.255}, "sites": [["Sr", "4a", 0, 0, 0], ["Se", "4b", 0.5, 0.5, 0.5]], "relaxed_in": "r²SCAN-L", "starting_structure": "a measured one from the Crystallography Open Database"}, "values": {"lowest_optical_vibration_at_Γ_in_cm⁻¹": 136, "highest_vibration_at_Γ_without_the_longitudinal_shift_in_cm⁻¹": 136}, "notes_on_the_results": {"notes": ["Optical vibrations at Γ in cm⁻¹: 136 (×3). Its kinetic energy is 53% Se and 47% Sr. In a polar crystal these are the transverse frequencies.", "Each element's frequency in cm⁻¹, if one of its atoms moved in every primitive cell, all in step, with the other atoms held, as a root mean square over sites and directions: Sr 93 and Se 98. The root mean square of all the frequencies at Γ, with the three acoustic ones as zero, is 96 cm⁻¹."]}, "run_times": {"this_calculation": ["VASP, r²SCAN-L forces in one displaced cell for Γ phonons, 2 runs (2 atoms, 5×5×5 k-mesh): 88 s to 1.8 min each on 16 vCPUs."]}}